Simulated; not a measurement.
{"formula": "Cs3YSc2Se6", "space_group": "C2/m", "property": "electric field gradients and quadrupole couplings", "method": {"name": "r²SCAN+rVV10", "program": "dft", "known_error": "In our tests on 74 crystals, 83 quadrupole couplings of various elements lay typically 10% from the measured ones, and within 25% four times in five, though small ones can be far off."}, "notes": ["The gradients are for atoms at rest. Vzz is the tensor's principal value of largest size. A coupling is the size of eQVzz/h, for the isotope's tabulated quadrupole moment Q (Stone, IAEA, INDC(NDS)-0833, 2021). A site's number counts its element's sites in the structure's order.", "The remaining notes are on the crystal's structure and ground state.", "The gap in r²SCAN+rVV10 is typically 20 to 30% too narrow, by our tests."], "structure": {"cell": {"a": 7.071, "b": 12.244, "c": 8.593, "beta": 105.94}, "sites": [["Cs", "2a", 0, 0, 0], ["Cs", "4g", 0, 0.3363, 0], ["Y", "2d", 0, 0.5, 0.5], ["Sc", "4h", 0, 0.1669, 0.5], ["Se", "4i", 0.2146, 0, 0.68], ["Se", "8j", 0.2332, 0.3272, 0.6814]], "relaxed_in": "r²SCAN+rVV10", "starting_structure": "a calculated one from the Alexandria database"}, "values": {"sites": {"Cs1": {"Vzz_1e21_V_per_m2": -17.5, "asymmetry": 0.02, "isotope": "133Cs", "quadrupole_coupling_size_MHz": 1.45, "highest_NQR_line_MHz": 0.31}, "Cs2": {"Vzz_1e21_V_per_m2": -17.3, "asymmetry": 0.0, "isotope": "133Cs", "quadrupole_coupling_size_MHz": 1.44, "highest_NQR_line_MHz": 0.308}, "Y": {"Vzz_1e21_V_per_m2": 1.96, "asymmetry": 0.12}, "Sc": {"Vzz_1e21_V_per_m2": 0.34, "asymmetry": 0.2, "Vzz_axis": "at 52° to its shortest bond (to Se)", "isotope": "45Sc", "quadrupole_coupling_size_MHz": 1.79, "highest_NQR_line_MHz": 0.381}, "Se1": {"Vzz_1e21_V_per_m2": -2.59, "asymmetry": 0.61}, "Se2": {"Vzz_1e21_V_per_m2": -2.54, "asymmetry": 0.52}}}, "ground_state": {"method": "r²SCAN+rVV10", "program": "dft", "energy_above_hull_meV_per_atom": 8, "magnetic_order": "none"}, "run_times": {"this_property": ["r²SCAN+rVV10 single point with electric field gradients (12 atoms, 108 k-points): 16 s on 16 vCPUs (Intel Xeon)."]}}